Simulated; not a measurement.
{"formula": "ZnAl", "space_group": "R-3m", "property": "plasma frequency and Fermi velocity", "method": {"name": "r²SCAN", "program": "The DFT code and BoltzTraP2 26.3.1", "known_error": "In our tests on 28 metals, its plasma frequencies missed the measured ones by 13% in the median and were mostly too high, most of all in the magnets Fe and FeSn, at 1.7 and 2.6 times the measured."}, "notes": ["BoltzTraP2 interpolated the bands from 663 irreducible k-points. The sums over the Fermi surface are at 300 K, without spin–orbit coupling. The plasma frequency is Drude's, unscreened. All electrons are taken to have one mean free path λ, which isn't calculated. Correlations that make electrons heavier are left out."], "structure": {"cell": {"a": 2.821, "c": 13.287}, "sites": [["Zn", "3a", 0, 0, 0], ["Al", "3b", 0, 0, 0.5]], "relaxed_in": "r²SCAN", "starting_structure": "a calculated one from the Alexandria database"}, "values": {"plasma_frequency_eV": 11.26, "rms_fermi_velocity_1e5_m_per_s": 16.3, "resistivity_times_mean_free_path_1e-16_ohm_m2": 6.46, "lowest_plasma_frequency_eV": 11.11, "highest_plasma_frequency_eV": 11.56, "resistivity_times_mean_free_path_along_best_axis_1e-16_ohm_m2": 6.25, "resistivity_times_mean_free_path_along_worst_axis_1e-16_ohm_m2": 6.58}, "ground_state": {"method": "r²SCAN", "program": "dft", "energy_above_hull_meV_per_atom": 30, "magnetic_order": "none"}, "notes_on_the_results": {"notes": ["The plasma frequency is 11.11 eV in the ab plane and 11.56 along c, with a root mean square of 11.26. On their own k-mesh, these sums have 0.28 states per eV and atom at the Fermi level.", "The resistivity times λ is 6.58 × 10⁻¹⁶ Ω m² in the ab plane and 6.25 along c, with a harmonic mean of 6.46.", "The remaining notes are on the crystal's structure and ground state.", "Another structure of this formula, one from Alexandria in space group R-3m too but with its atoms arranged differently, lies 6 meV per atom below the crystal."]}, "run_times": {"this_property": ["r²SCAN single point with band energies, 3 runs (2 atoms, 1,372 k-points): from 6 s (bands at 264 k-points) to 8 s (bands at 320 k-points) on 4 vCPUs (Intel Xeon), summing to 20 s.", "BoltzTraP2, band interpolation and Boltzmann transport, 2 runs (2 atoms, 3 bands): 8 s (264 irreducible k-points) and 8 s (663 irreducible k-points) on 4 vCPUs (Intel Xeon).", "Together these used 2.4 vCPU-minutes."]}}